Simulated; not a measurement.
{"formula": "ZnO", "space_group": "F-43m", "property": "point defect", "of": {"defect": "Cr on Zn's site"}, "method": {"name": "r²SCAN supercell at one k-point, searched from several starting structures in PBEsol, relaxed in VASP, given its energies by single points in our DFT code, corrected for its size, and set against HSE06's band edges", "program": "VASP 6.6.1 for the supercells' structures, with our DFT code for their energies, our DFT code for the band edges and the permittivity, and pydefect 0.10.1 for the correction", "known_error": "Twenty-nine levels of Ti to Cu, nearly all in tetrahedral semiconductors, were 0.2 eV from measured ones on average, but both in gaps of over 3.5 eV were 0.8 too high; formation energies were 0.5 eV off for Schottky and Frenkel pairs, nearly all in halides, and a like calculation of neutral oxygen vacancies was 0.8 eV off. All those tests but the oxygen vacancies' had VASP's energies for the supercells, and not our DFT code's. The cells weren't relaxed again in our DFT code, which would usually change the energies only slightly. A capture's relaxation and emission peak are more sensitive to that."}, "notes": ["The remaining notes are on the crystal's structure and ground state.", "A real form can lie above another if it is made at high pressure or temperature. DFT can also misrank two forms, as r²SCAN puts rutile above anatase, and hcp Co above bcc.", "The gap of an oxide of Zn, Cd, In or tetravalent Sn in r²SCAN is often half the real one."], "caution": "Some of these results are doubtful; see the notes after them.", "values": {"host_band_gap_eV": 2.4, "stable_charges": [2, 1, 0], "further_charges_may_be_stable": true, "transition_levels": [{"charges": "+2/+1", "above_valence_band_eV": 1.76, "below_conduction_band_eV": 0.64}, {"charges": "+1/0", "above_valence_band_eV": null, "below_conduction_band_eV": null}], "formation_energy_with_fermi_level_at_valence_band_top_eV": {"+4": -1.68, "+3": -2.28, "+2": -2.43, "+1": -0.66, "0": null}, "formation_energy_with_fermi_level_in_mid_gap_eV": -0.02, "growth_for_these_energies": {"favours_the_defect": "most", "chemical_potentials_from_elements_at_0_K_eV": {"Cr": -1.46, "Zn": 0.0}, "in_equilibrium_with": ["elemental Zn", "solid ZnCr₂O₄ from the Materials Project"]}, "unpaired_electrons": {"+2": 2, "+1": 3}, "capture_of_a_carrier": {"charge_before": 1, "captures": "hole", "zero_phonon_line_eV": 1.76, "relaxation_energy_eV": 1.01, "mean_phonon_energy_meV": 63, "huang_rhys_factor": 16.0, "classical_barrier_to_nonradiative_capture_eV": 0.14, "emission_peak_if_radiative_eV": 0.75, "emission_width_at_300_K_eV": 0.65}}, "structure": {"cell": {"a": 4.553}, "sites": [["Zn", "4a", 0, 0, 0], ["O", "4c", 0.25, 0.25, 0.25]], "relaxed_in": "r²SCAN", "starting_structure": "a calculated one from the Materials Project"}, "ground_state": {"method": "r²SCAN", "program": "our DFT code", "energy_above_hull_meV_per_atom": 9, "magnetic_order": "none"}, "notes_on_the_results": {"notes": ["Charges from +4 to 0 were calculated, in a supercell of 54 atoms whose images lie 9.7 Å apart. There, at one mean-value k-point, away from Γ, VASP relaxed 28 defect structures with PBEsol, and then, with r²SCAN, the best at each charge that the defect held. A relaxation stops, often at its first step in the second functional, once it is predicted to gain under 4 meV more in the first or 8 meV in the second, and that gain is counted. One that runs out of steps may have up to 50 meV left. The size correction (after Kumagai and Oba) uses a static permittivity of 9.3.", "Aligned by the mean electrostatic potential, HSE06's valence-band top lies 0.91 eV below r²SCAN's, and its conduction-band bottom 0.37 eV above r²SCAN's, whose gap is 1.13 eV with the supercell's settings. Unless it is said below, a deep level stays put while those edges move, so its depth changes by that edge's shift.", "The formation energies and levels are from single points in our DFT code with r²SCAN, at the same k-point, on the structures that VASP relaxed: the perfect cell's and the defect's at charges of +4, +3, +2, +1 and 0. The elements' energies are our DFT code's too, as the chemical potentials are. The structures, the spins, the orbitals that decide which states count, the band masses and the relaxation that follows a capture are VASP's. So are r²SCAN's own gap and band edges above.", "The level (+1/0) isn't given: a further electron may well be held like the one before it, but this method can't show how deeply. It isn't known whether the defect can turn negative.", "At a charge of +2, with two unpaired electrons and 96% of the atoms' spin on one Cr, it has 4 O at 1.80 Å, where Zn had 4 O at 1.97 Å. At a charge of +1, with three unpaired electrons and 96% of the atoms' spin on one Cr, it has 4 O at 1.90 to 1.93 Å, where Zn had 4 O at 1.97 Å.", "At a charge of +1 the defect can capture a hole from the valence-band top, which frees 1.76 eV. The atoms then move, by 1.9 amu^½ Å in mass-weighted distance, and give 1.01 eV to phonons, so the emission peaks at 0.75 eV. Of that relaxation, 0.27 eV is the correction for the cell's size, mostly for the ions' polarisation beyond it. The motion and its forces are only those within the cell. By the forces that set off that motion, the phonons' mean energy is 63 meV, and so the Huang–Rhys factor is 16. That makes the band 0.60 eV wide at half its height in the cold, and 0.65 eV at 300 K. The two states' parabolas cross 0.14 eV up, which is the classical barrier to capture without light. Any error in HSE06's gap passes into these energies. Stiff modes rule the phonons' mean energy, so the Huang–Rhys factor is a lower bound. This isn't the light of a transition within Cr's own d or f shells, which wasn't calculated. In our tests in GaN, this method's emission peaks were 0.15 to 0.9 eV too low.", "At a charge of +2 and 0 at least one starting structure didn't settle, or rearranged the whole cell, and is left out. Where Cr has a partly filled d or f shell, its levels are less sure, since r²SCAN misplaces such a shell.", "These further numbers aren't settled. By r²SCAN's own states, at +4, +3, +2, +1 and 0, (+1/0) lies 0.90 eV inside the conduction band. A carrier in a wide orbital is counted from its band edge there, and moves with it from r²SCAN to HSE06. The energy of so spread an electron depends on the cell. At its one k-point, the perfect crystal's lowest empty level lies 1.22 eV above the conduction-band bottom.", "These numbers aren't settled, and are only for information. With the Fermi level at the valence-band top, the formation energy came out at 1.71 eV or less at a charge of 0. A bound isn't a run's energy, but that of the next charge with a weakly bound carrier added.", "O₂ is taken as no richer than at 1000 K and 1 bar, and all else is at 0 K. With the Fermi level less than 1.21 eV above the valence-band top its energy is below zero, so it would form until it had pushed the Fermi level back.", "The size correction reaches 4.3 eV, so the energy at a charge of +4 and +3 is less sure. Only the nearest neighbours are listed, so longer bonds may be left out. HSE06 often makes so wide a gap too narrow, by a few tenths of an eV or, in the widest, by over 2 eV, so levels may lie further from one edge or both than is given, and one just inside the true gap may be missed. The edges' error also passes into the formation energies of charged states, and of those with a shallow or localised carrier.", "The remaining notes are on the crystal's structure and ground state.", "The crystal lies 9 meV per atom above another structure of this formula, a measured one (COD 2300450) in space group P6_3mc."]}, "run_times": {"this_property": ["Our DFT code, r²SCAN single point, 7 runs: from 4 s (2 atoms, 7×7×7 k-mesh) to 58 s (54 atoms, 1 k-point, spin-polarised, charged cell) on 4 vCPUs, summing to 4.2 min.", "Our DFT code, HSE06 single point (2 atoms, 9×9×9 k-mesh): 6 s on 16 vCPUs (AMD EPYC).", "Our DFT code, r²SCAN single point with band energies (2 atoms, 9×9×9 k-mesh, bands at 4 k-points): 6 s on 4 vCPUs (Intel Xeon).", "Our DFT code, r²SCAN DFPT Γ-point phonons, permittivity and Born charges with their ground state (2 atoms, 10×10×10 k-mesh, further k-points of its own for the field's response): 13 s on 4 vCPUs (AMD EPYC).", "pydefect, finite-size charge corrections, 24 runs: 2 to 3 s each on 4 vCPUs, summing to 49 s.", "Its runs, timed or not, include those on the perfect crystal, and any on an element, but not those behind its hull of competing phases."]}}